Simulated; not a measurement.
{"formula": "SrCuSb", "space_group": "P6_3/mmc", "property": "point defect", "of": {"defect": "C on Sb's site"}, "method": {"name": "HSE06 supercell at one k-point, with the atoms held where r²SCAN+rVV10 left them after a search in PBEsol, and corrected for its size", "program": "VASP 6.6.1, with our DFT code for the band gap and the permittivities, and pydefect 0.10.1 for the correction", "known_error": "Only two deep acceptors' levels were checked, which were 0.06 and 0.13 eV deeper than measured; those tests had no host whose gap r²SCAN closes."}, "notes": ["A shallow level's depth isn't the hybrid's own, since the model takes its mass and permittivity from the study in r²SCAN."], "caution": "Some of these results are doubtful; see the notes after them.", "structure": {"cell": {"a": 4.494, "c": 8.806}, "sites": [["Sr", "2a", 0, 0, 0], ["Cu", "2c", "1/3", "2/3", 0.25], ["Sb", "2d", "1/3", "2/3", 0.75]], "relaxed_in": "r²SCAN+rVV10", "starting_structure": "a calculated one from the Materials Project"}, "values": {"host_band_gap_eV": 0.4, "stable_charges": [0, -1], "transition_levels": [{"charges": "0/-1", "above_valence_band_eV": 0.0, "below_conduction_band_eV": 0.4, "kind": "shallow acceptor"}]}, "ground_state": {"method": "r²SCAN+rVV10", "program": "our DFT code", "energy_above_hull_meV_per_atom": 0, "magnetic_order": "none"}, "notes_on_the_results": {"notes": ["Charges from +1 to −1 were calculated, in a supercell of 48 atoms whose images lie 11.8 Å apart. There, at one mean-value k-point, away from Γ, VASP relaxed eight defect structures with PBEsol, and then, with r²SCAN+rVV10, the best at each charge that the defect held. A relaxation stops, often at its first step in the second functional, once it is predicted to gain under 4 meV more in the first or 8 meV in the second, and that gain is counted. One that runs out of steps may have up to 50 meV left. The size correction (after Kumagai and Oba) uses a static permittivity of 16.2 to 18.4 by axis. That permittivity may not be converged.", "VASP then ran HSE06 on two of the defect's structures and on the perfect cell, with the atoms held. Those are the states that were stable in r²SCAN or might become so, and the hybrid hasn't tested any other charge. The valence-band top is the perfect cell's highest level, moved by r²SCAN's step from its k-point to the true top, and the gap of 0.4 eV is HSE06's by our DFT code. Spin–orbit coupling is left out, and may narrow that gap by up to a few tenths of an eV.", "As the Fermi level rises through the gap, the defect's charge goes from 0 to −1. (0/−1) is shallow: no deeper state of its hole was found, and a hydrogen-like model with a calculated band mass of 0.18 free-electron masses binds it by under 0.01 eV. No positive state was found to be stable in the gap.", "Counting from the valence-band top, the study from r²SCAN+rVV10's energies, in the same gap, has (0/−1) shallow, under 0.01 eV from the valence-band top by a hydrogen-like model.", "At a charge of −1, it has 3 Cu at 1.95 Å and 6 Sr at 3.27 to 3.35 Å, where Sb had 3 Cu at 2.59 Å and 6 Sr at 3.40 Å.", "With so narrow a gap in r²SCAN the bands are far from parabolic, so the band mass is rough, and so is a shallow level's depth. Only the nearest neighbours are listed, so longer bonds may be left out.", "In r²SCAN+rVV10 the crystal's bands meet or nearly do, so its step to the valence-band top is rough.", "The remaining notes are on the crystal's structure and ground state.", "In r²SCAN+rVV10, a gap as narrow as this crystal's is often half the real one, or less.", "Spin–orbit coupling takes the ground state's density of states at the Fermi level from 0.00 to 0.09 per eV per atom."]}, "run_times": {"this_property": ["Our DFT code, r²SCAN single point, 2 runs (6 atoms): 6 s (75 k-points) and 8 s (405 k-points) on 4 vCPUs (AMD EPYC).", "Our DFT code, r²SCAN single point with band energies, 4 runs (6 atoms, 196 k-points): from 8 s (bands at 12 k-points) to 12 s (bands at 77 k-points) on 4 vCPUs (AMD EPYC), summing to 36 s.", "Our DFT code, HSE06 single point with band energies, 2 runs (6 atoms, 108 k-points): 23 s (bands at 1 k-point) and 45 s (bands at 3 k-points) on 16 vCPUs (AMD EPYC).", "Our DFT code, r²SCAN DFPT Γ-point phonons, permittivity and Born charges with their ground state (6 atoms, 405 k-points, 1,372-point k-mesh for the density and further k-points of its own for the field's response): 2.2 min on 16 vCPUs (AMD EPYC).", "pydefect, finite-size charge corrections, 8 runs: 2 to 3 s each on 4 vCPUs, summing to 18 s.", "Its runs, timed or not, include those on the perfect crystal, and the semilocal search for the defect's structures."]}}